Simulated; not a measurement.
{"formula": "Tl3OAt", "space_group": "P6_3/mmc", "property": "relaxed structure and formation energy", "method": {"name": "r²SCAN+rVV10", "program": "our DFT code", "known_error": "On compounds with a large volume per atom in our tests, it missed measured formation enthalpies by 0.06 eV per atom and volumes by 1.7% on average."}, "notes": ["A learned potential took the relaxation's first steps, and DFT finished it. No distortion of lower symmetry was looked for, except any that an order of spins or orbitals brings, so the crystal may be unstable against one.", "The values with spin–orbit coupling rest on a further run, with no atom moved. All the others leave it out. In our tests on six compounds, our DFT code and VASP differed by 0.01 eV per atom on average in the coupling's effect on the formation energy.", "The hull is built from a list of measured and predicted phases of these elements, in the same method. Most of those were relaxed by a learned potential and then loosely by DFT, which in a few left the potential's cell as it was.", "Our list of phases has no other structure of this formula, so none was compared.", "Nearly all the compounds of At from which the hull is built are copies of like elements' compounds, so a missing competing phase is likelier than usual.", "Spin–orbit coupling, left out unless a result names it, is strong in At. In our r²SCAN tests it raised four astatides' formation energies by 0.2 eV per At atom, lowered KAtF₄'s by as much, and narrowed the astatides' gaps by up to 0.9 eV.", "Astatine has no stable isotope, so this crystal is radioactive.", "Its two gaps alone don't show whether spin–orbit coupling has inverted the bands.", "The gap in r²SCAN+rVV10 is typically 20 to 30% too narrow, by our tests.", "With spin–orbit coupling a gap in r²SCAN+rVV10 is usually too narrow, unless the bands are inverted, so it needn't be nearer the real one than the gap without."], "structure": {"cell": {"a": 7.251, "c": 6.414}, "sites": [["Tl", "6h", 0.8417, 0.6834, 0.25], ["O", "2a", 0, 0, 0], ["At", "2c", "1/3", "2/3", 0.25]], "relaxed_in": "r²SCAN+rVV10", "before_relaxation": {"source": "a guess, made by putting other elements into another crystal's structure, with its cell estimated from like compounds, by learned potentials and a fit to DFT's volumes", "space_group": "P6_3/mmc", "cell": {"a": 7.456, "c": 6.543}, "sites": [["Tl", "6h", 0.8455, 0.691, 0.25], ["O", "2a", 0, 0, 0], ["At", "2c", "1/3", "2/3", 0.25]]}}, "values": {"formation_energy_eV_per_atom": -0.654, "energy_above_hull_meV_per_atom": 0, "band_gap_eV": 1.35, "gap_is_direct": true, "least_direct_gap_eV": 1.35, "density_g_per_cm3": 9.54, "volume_Å3_per_atom": 29.21, "magnetic_order": "none", "formation_energy_with_spin_orbit_eV_per_atom": -0.552, "band_gap_with_spin_orbit_eV": 1.06, "least_direct_gap_with_spin_orbit_eV": 1.06, "dimensions_of_bonding": 3, "is_polar": false, "nearest_neighbours_Å": {"Tl–O": 2.55, "Tl–At": 3.63}, "neighbours": {"Tl": "2 O at 2.55 Å (78° apart), 8 Tl (2 at 3.44, 4 at 3.77 and 2 at 3.81 Å) and 4 At (2 at 3.63 and 2 at 3.89 Å) [TlO₂At₄ octahedron, angles 78 to 111°]", "O": "6 Tl at 2.55 Å", "At": "12 Tl (6 at 3.63 and 6 at 3.89 Å)"}, "lowest_mixture_of_other_formulas": [{"formula": "Tl2O", "space_group": "R-3m", "share_of_atoms": 0.6, "formation_energy_eV_per_atom": -0.68, "structure_is_from": "the Materials Project"}, {"formula": "TlAt", "space_group": "Cmcm", "share_of_atoms": 0.4, "formation_energy_eV_per_atom": -0.584, "structure_is_by_analogy": true}], "energy_above_that_mixture_meV_per_atom": -12}, "notes_on_the_results": {"notes": ["The formation energy is relative to hcp Tl, O₂ molecules and solid At₂ (a calculated form, as the solid has never been made).", "The relaxed crystal is itself among the listed phases, one built by analogy with a form of Tl₃OI.", "No moments survive from a start with parallel spins.", "The band gap is direct, at M."]}, "run_times": {"relaxation_and_ground_state": ["The learned potential PET-MAD, first guess at the structure, which DFT may not use (10 atoms): 14 s on 4 vCPUs (Intel Xeon).", "Our DFT code, r²SCAN+rVV10 single point, 2 runs (10 atoms): 11 s (3×3×3 k-mesh) and 53 s (36 k-points, spin-polarised) on 4 vCPUs (Intel Xeon).", "Our DFT code, r²SCAN+rVV10 relaxation (10 atoms, 36 k-points, 13 steps): 2.5 min on 4 vCPUs (Intel Xeon).", "Our DFT code, r²SCAN+rVV10 relaxation (10 atoms, 150 k-points, 5 steps): 35 s on 16 vCPUs (Intel Xeon).", "Our DFT code, r²SCAN+rVV10 single point with band energies, 2 runs (10 atoms, 4×4×4 k-mesh): 16 s (bands at 8 k-points) and 39 s (bands at 41 k-points) on 4 vCPUs (Intel Xeon).", "Our DFT code, r²SCAN+rVV10+SOC single point with band energies, 2 runs (10 atoms, 3×3×3 k-mesh): 40 s (bands at 9 k-points) and 2.5 min (with a search for the band edges over many further k-points) on 16 vCPUs (Intel Xeon).", "Together these used 79 vCPU-minutes."]}}